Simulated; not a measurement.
{"molecule": "FeCpH(CO)2", "what": "The cross section and rate for the ionisation of dicarbonyl(cyclopentadienyl)hydridoiron by electrons, with its polarisability, in the gas", "formula": "C7H6FeO2", "ligands": {"Cp": "cyclopentadienyl", "CO": "carbonyl"}, "about": "Each species is calculated as one molecule in vacuum, in its lowest form found. Molecules are chosen to fill series, and some have never been made.", "series": ["The ions of MCpH(CO)2, in the gas", "The ions of FeCp(CO)2X, in the gas", "The ions of FeCpH(CO)ₙ, in the gas"], "method": {"structure": "The lowest form found of the neutral, a singlet, from starts that the learned potential OrbMol-v2 proposed. It was relaxed in ωB97X-D3(BJ), in PySCF.", "cross_section": "The binary-encounter-Bethe (BEB) model of Kim and Rudd (Phys. Rev. A 50, 3954), a formula with no fitted constant, on the binding and kinetic energies of Hartree–Fock orbitals from PySCF 2.15.1. Those are in def2-TZVP. The level with the largest share (47%) of the orbital that ωB97X-D3(BJ)'s ion lacks is moved to ωB97M-V's vertical ionisation energy, as is any that lies above that, and the others keep Hartree–Fock's energies, which are often too deep. The rates depend strongly on those levels, so they're rougher than the peak. It's the total over all the ions that a collision gives, but leaves out excitation followed by autoionisation. Orbitals of like energies are listed together. Atoms beyond Ne have that basis uncontracted, and SBKJC core potentials, after Huo and Kim (Chem. Phys. Lett. 319, 576). Ionisation from those cores is left out.", "on_G₀W₀'s_levels": "The same sum, on ωB97X-D3(BJ)'s orbitals in that basis, with their binding energies from PySCF's G₀W₀ (density-fitted, by analytic continuation), and with no level moved. Each estimates a band of the photoelectron spectrum, without spin–orbit coupling, though beyond about 20 eV a real band often breaks up into satellites. Levels that DFT puts deeper than 40 eV only keep DFT's energies, and are marked so. A level's make-up is Löwdin's, in the free atoms' orbitals.", "dipole_and_polarisability": "ωB97M-V without its VV10 term, in PySCF, with all electrons in x2c-TZVPPall and diffuse functions. The polarisability is the electronic part alone, from the dipole in small static fields."}, "checks_against_measurements": ["On 1 measured peak cross section of a transition metal's compound, BEB on Hartree–Fock's levels is off by 0.30 Å² (2.0%), but that is too few to judge. BEB on G₀W₀'s levels is off by 9.7%.", "The rates, and the cross sections away from the peak, aren't checked.", "On 23 measured first photoelectron bands of transition metals' compounds (mostly closed shells), G₀W₀ is off by a mean of 0.25 eV (2.6%) and at most 0.7 eV, which passes the limit of 5% that was set beforehand. Their deeper levels aren't checked.", "On 16 measured polarisabilities (of hydrides, halides, three metallocenes and OsO4), ωB97M-V is off by a mean of 0.31 Å³ (3.6%), which passes the limit of 6% that was set beforehand, as do its trends. It had no case like this one, so this counts as unchecked."], "vertical_ionisation_energy_eV": {"ωB97M-V": 7.86, "PBE0-D3(BJ)": 7.84, "r²SCAN-D4": 8.01, "B2GP-PLYP-D3(BJ)": 8.32}, "Hartree–Fock_orbitals_[binding_eV,kinetic_eV,electrons]": [[9.5, 42.2, 4], [10.7, 47.0, 2], [12.5, 137.6, 2, "moved to the ionisation energy"], [12.9, 157.6, 2], [13.6, 152.8, 2], [14.7, 40.5, 4], [14.7, 47.8, 2], [15.4, 38.7, 2], [15.7, 37.2, 2], [16.8, 58.0, 2], [17.5, 54.7, 8], [18.9, 49.9, 2], [19.8, 32.0, 2], [20.5, 37.0, 4], [21.9, 71.2, 2], [22.4, 63.6, 2], [26.6, 41.7, 4], [32.5, 38.6, 2], [41.0, 77.5, 4], [74.2, 103.9, 6], [114.6, 56.4, 2], [307.1, 436.0, 14], [562.1, 794.4, 4]], "BEB_cross_section_Å²": {"8 eV": 0.00997, "10 eV": 0.275, "12 eV": 1.06, "15 eV": 2.33, "20 eV": 5.39, "30 eV": 11.1, "50 eV": 16.6, "70 eV": 18.3, "100 eV": 18.6, "200 eV": 15.8, "500 eV": 9.81, "1000 eV": 6.11}, "its_peak": {"eV": 88, "Å²": 18.7}, "BEB_rate_coefficient_for_Maxwellian_electrons_m³_per_s": {"kT = 2 eV": {"value": 5.2e-16, "with_the_methods'_highest_and_lowest_ionisation_energies": [4.8e-16, 5.2e-16]}, "kT = 3 eV": {"value": 3.6e-15, "with_the_methods'_highest_and_lowest_ionisation_energies": [3.4e-15, 3.6e-15]}, "kT = 5 eV": {"value": 2.2e-14, "with_the_methods'_highest_and_lowest_ionisation_energies": [2.1e-14, 2.2e-14]}, "kT = 10 eV": {"value": 1.1e-13, "with_the_methods'_highest_and_lowest_ionisation_energies": [1.1e-13, 1.1e-13]}}, "on_G₀W₀'s_levels": {"G₀W₀_levels_[binding_eV,kinetic_eV,electrons,make-up]": [[8.1, 105.2, 2, "47% Fe 3d, 35% C 2p"], [8.2, 132.0, 2, "67% Fe 3d, 25% C 2p"], [8.9, 154.2, 2, "79% Fe 3d"], [9.8, 72.8, 4, "62% C 2p, 30% Fe 3d"], [10.4, 74.6, 2, "42% H 1s, 40% Fe 3d"], [13.5, 39.0, 4, "76% C 2p"], [13.7, 37.9, 2, "77% C 2p"], [14.1, 42.2, 2, "60% C 2p, 20% H 1s"], [14.5, 38.1, 2, "66% C 2p, 25% H 1s"], [14.7, 62.8, 2, "31% O 2p, 29% C 2p"], [15.5, 54.2, 8, "59% O 2p, 32% C 2p"], [16.0, 51.4, 2, "38% O 2p, 32% C 2p"], [18.1, 28.9, 2, "54% C 2p, 28% H 1s"], [18.4, 68.7, 2, "48% O 2p, 20% C 2s"], [18.5, 39.8, 4, "45% C 2p, 25% C 2s"], [18.8, 59.0, 2, "31% O 2p, 28% C 2s"], [23.1, 43.0, 4, "56% C 2s, 30% C 2p"], [27.6, 39.4, 2, "62% C 2s, 26% C 2p"], [34.3, 78.5, 4, "57% O 2s"], [63.4, 103.4, 6, "98% Fe 3p", "DFT's"], [98.7, 56.1, 2, "95% Fe 3s", "DFT's"], [281.1, 435.4, 14, "99% C 1s", "DFT's"], [524.8, 793.7, 4, "100% O 1s", "DFT's"]], "BEB_cross_section_Å²": {"10 eV": 0.389, "12 eV": 1.25, "15 eV": 2.82, "20 eV": 6.84, "30 eV": 13.4, "50 eV": 19.5, "70 eV": 21.4, "100 eV": 21.6, "200 eV": 18.2, "500 eV": 11.3, "1000 eV": 7.04}, "its_peak": {"eV": 87, "Å²": 21.7}, "BEB_rate_coefficient_for_Maxwellian_electrons_m³_per_s": {"kT = 2 eV": 6.4e-16, "kT = 3 eV": 4.4e-15, "kT = 5 eV": 2.7e-14, "kT = 10 eV": 1.4e-13}, "agreement": "Its first level, at 8.12 eV, is 3% above ωB97M-V's vertical ionisation energy. Its peak is 16% above that on Hartree–Fock's levels, and its rate at kT = 3 eV is 24% above theirs."}, "in_ωB97M-V": {"dipole_moment_D": 2.53, "mean_polarisability_Å³": 15.8}, "atoms_in_ωB97X-D3(BJ)_Å": "Fe 0.000 0.000 0.000; C 1.052 -1.218 1.349; C -0.309 -1.602 1.320; C -0.635 -1.985 -0.026; C 0.540 -1.850 -0.815; C 1.581 -1.360 0.020; H 1.599 -0.859 2.220; H -0.996 -1.592 2.166; H -1.606 -2.332 -0.377; H 0.618 -2.047 -1.882; H 2.602 -1.141 -0.290; H -0.126 0.451 -1.409; C 0.942 1.481 0.179; O 1.578 2.428 0.262; C -1.569 0.782 0.187; O -2.602 1.265 0.283", "run_times": ["ωB97X-D3(BJ) relaxations of a neutral species, with its vibrations, and its single points in four functionals and with spin–orbit coupling, and its ions at that structure, its Hartree–Fock orbitals and its dipole in small fields, in PySCF (16 atoms): 1,627 s on 8 vCPUs (AMD EPYC).", "ωB97X-D3(BJ) single points of a neutral and its cation, with the neutral's Hartree–Fock orbitals and G0W0 levels, in PySCF (16 atoms): 185 s on 8 vCPUs (Intel Xeon)."]}